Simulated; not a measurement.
{"formula": "Ta2Nb3", "space_group": "C2/m", "property": "relaxed structure and formation energy", "method": {"name": "r²SCAN", "program": "dft", "known_error": "On alloys and other crystals with few anions or none in our tests, it missed measured formation enthalpies by 0.05 eV per atom and volumes by 1.5% on average. Its competing phases and elements may have used any of our builds. Put on one zero, their energies agreed within 0.13 meV per atom in nine of ten, but about one magnetic run in fifty ended in another state."}, "notes": ["A learned potential took the relaxation's first steps, and DFT finished it. No distortion of lower symmetry was looked for, except any that an order of spins or orbitals brings, so the crystal may be unstable against one.", "The values with spin–orbit coupling rest on a further run, with no atom moved. All the others leave it out.", "The hull is built from a list of measured and predicted phases of these elements, in the same method. Most of those were relaxed by a learned potential and then loosely by DFT, which in a few left the potential's cell as it was.", "In our tests the cohesive energies of 22 transition metals missed by 0.4 eV per atom on average, and a compound carries its elements' errors in proportion.", "The states at the Fermi level are averaged over about 0.1 eV.", "A label such as Ta1 counts that element's sites, in the structure's order.", "The formation energy is relative to bcc Ta and bcc Nb.", "Our list of phases has no other structure of this formula, so none was compared."], "values": {"formation_energy_eV_per_atom": -0.005, "energy_above_hull_meV_per_atom": 0, "cohesive_energy_eV_per_atom": 7.05, "band_gap_eV": 0.0, "states_at_fermi_level_per_eV_per_atom": 1.24, "unenhanced_sommerfeld_coefficient_mJ_per_K2_per_mol_of_atoms": 2.92, "density_g_per_cm3": 11.8, "volume_Å3_per_atom": 18.03, "magnetic_order": "none", "formation_energy_with_spin_orbit_eV_per_atom": -0.008, "band_gap_with_spin_orbit_eV": 0.0, "states_at_fermi_level_with_spin_orbit_per_eV_per_atom": 1.25, "dimensions_of_bonding": 3, "is_polar": false, "nearest_neighbours_Å": {"Nb–Nb": 2.82, "Ta–Nb": 2.84}, "neighbours": {"Ta1": "10 Nb (6 at 2.85 to 2.88 and 4 at 3.28 to 3.30 Å) and 4 Ta (1 at 2.88, 1 at 2.92 and 2 at 3.24 Å)", "Ta2": "9 Nb (5 at 2.84 to 2.90 and 4 at 3.25 to 3.35 Å) and 5 Ta (3 at 2.88 and 2 at 3.24 Å)", "Nb1": "8 Nb (4 at 2.83 to 2.85 and 4 at 3.32 to 3.33 Å) and 6 Ta (4 at 2.85 to 2.88 and 2 at 3.29 to 3.35 Å)", "Nb2": "7 Nb (4 at 2.82 to 2.85 and 3 at 3.32 to 3.38 Å) and 7 Ta (4 at 2.84 to 2.90 and 3 at 3.28 to 3.31 Å)", "Nb3": "8 Nb (5 at 2.83 to 2.89 and 3 at 3.33 to 3.38 Å) and 6 Ta (3 at 2.87 to 2.88 and 3 at 3.25 to 3.30 Å)"}, "lowest_mixture_of_other_formulas": [{"formula": "Ta3Nb13", "space_group": "Amm2", "share_of_atoms": 0.739, "formation_energy_eV_per_atom": -0.003, "structure_is_from": "Alexandria"}, {"formula": "Ta", "space_group": "P-42_1m", "share_of_atoms": 0.262, "formation_energy_eV_per_atom": -0.01, "lies_below_the_elements_reference": true, "structure_is_from": "the Materials Project"}], "energy_above_that_mixture_meV_per_atom": 0}, "measured": ["Measured on Nb0.6Ta0.4 (alloy, Im-3m): Sommerfeld coefficient 6.7 mJ/(K²·mol of atoms)."], "structure": {"cell": {"a": 14.029, "b": 4.659, "c": 5.733, "beta": 105.82}, "sites": [["Ta", "4i", 0.1014, 0, 0.1564], ["Ta", "4i", 0.3032, 0, 0.4562], ["Nb", "4i", 0.0991, 0, 0.6519], ["Nb", "4i", 0.2967, 0, 0.9468], ["Nb", "4i", 0.496, 0, 0.2451]], "relaxed_in": "r²SCAN", "before_relaxation": {"source": "a guess, made by putting other elements into another crystal's structure, and relaxing or resizing it with learned potentials", "space_group": "C2/m", "cell": {"a": 14.067, "b": 4.666, "c": 5.771, "beta": 106.06}, "sites": [["Ta", "4i", 0.1019, 0, 0.1583], ["Ta", "4i", 0.3036, 0, 0.4584], ["Nb", "4i", 0.099, 0, 0.6524], ["Nb", "4i", 0.297, 0, 0.9466], ["Nb", "4i", 0.4963, 0, 0.2442]]}}, "notes_on_the_results": {"notes": ["The relaxed crystal is itself among the listed phases, one built by analogy with a form of TiTaNb₃.", "No lower state came from starting with parallel or opposed spins."]}, "run_times": {"relaxation_and_ground_state": ["The learned potential PET-MAD, first guess at the structure, which DFT may not use (10 atoms): 17 s on 4 vCPUs (AMD EPYC).", "r²SCAN single point, 2 runs (10 atoms): 12 s (200 k-points, light settings) and 19 s (60 k-points, spin-polarised) on 4 vCPUs (AMD EPYC).", "r²SCAN single point, 20 runs (10 atoms): from 8 s to 17 s (both of those: 200 k-points, spin-polarised, light settings) on 16 vCPUs, summing to 3.8 min.", "r²SCAN relaxation, 2 runs (10 atoms): 10 s (200 k-points, 6 steps) and 26 s (576 k-points, 5 steps) on 16 vCPUs (AMD EPYC).", "r²SCAN single point with band energies (10 atoms, 280 k-points, bands at 372 k-points): 16 s on 16 vCPUs (AMD EPYC).", "r²SCAN single point with density of states (10 atoms, 135 k-points, 1,080-point k-mesh for the density of states): 13 s on 16 vCPUs (Intel Xeon).", "r²SCAN+SOC single point with density of states (10 atoms, 135 k-points, 1,080-point k-mesh for the density of states): 41 s on 16 vCPUs (AMD EPYC).", "Together these used 92 vCPU-minutes."]}}